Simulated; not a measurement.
{"formula": "WMoRh", "space_group": "I4mm", "property": "relaxed structure and formation energy", "method": {"name": "r²SCAN", "program": "dft", "known_error": "On alloys and other crystals with few anions or none in our tests, it missed measured formation enthalpies by 0.05 eV per atom and volumes by 1.5% on average. Its competing phases and elements may have used any of our builds. Put on one zero, their energies agreed within 0.13 meV per atom in nine of ten, but about one magnetic run in fifty ended in another state."}, "notes": ["The values with spin–orbit coupling rest on a further run, with no atom moved. All the others leave it out.", "The hull is built from a list of measured and predicted phases of these elements, in the same method. Most of those were relaxed by a learned potential and then loosely by DFT, which in a few left the potential's cell as it was.", "In our tests the cohesive energies of 22 transition metals missed by 0.4 eV per atom on average, and a compound carries its elements' errors in proportion.", "The states at the Fermi level are averaged over about 0.1 eV.", "The formation energy is relative to bcc W, bcc Mo and fcc Rh.", "Our list of phases has no other structure of this formula, so none was compared."], "values": {"formation_energy_eV_per_atom": -0.033, "energy_above_hull_meV_per_atom": 102, "cohesive_energy_eV_per_atom": 6.38, "band_gap_eV": 0.0, "states_at_fermi_level_per_eV_per_atom": 0.39, "unenhanced_sommerfeld_coefficient_mJ_per_K2_per_mol_of_atoms": 0.92, "density_g_per_cm3": 14.08, "volume_Å3_per_atom": 15.04, "magnetic_order": "none", "formation_energy_with_spin_orbit_eV_per_atom": -0.026, "band_gap_with_spin_orbit_eV": 0.0, "states_at_fermi_level_with_spin_orbit_per_eV_per_atom": 0.39, "dimensions_of_bonding": 3, "is_polar": true, "nearest_neighbours_Å": {"Mo–Mo": 2.71, "Rh–Rh": 2.71, "W–W": 2.71}, "neighbours": {"W": "4 W at 2.71 Å, 4 Rh at 2.73 Å and 4 Mo at 2.94 Å [cuboctahedron]", "Mo": "4 Mo at 2.71 Å, 4 Rh at 2.74 Å and 4 W at 2.94 Å [cuboctahedron]", "Rh": "4 Rh at 2.71 Å, 4 W at 2.73 Å and 4 Mo at 2.74 Å [cuboctahedron]"}, "lowest_mixture_of_other_formulas": [{"formula": "WRh2", "space_group": "Pnma", "share_of_atoms": 0.5, "formation_energy_eV_per_atom": -0.264, "structure_is_from": "Alexandria"}, {"formula": "WMo", "space_group": "Pm-3m", "share_of_atoms": 0.333, "formation_energy_eV_per_atom": -0.008, "structure_is_from": "OQMD"}, {"formula": "Mo", "share_of_atoms": 0.167}], "energy_above_that_mixture_meV_per_atom": 102}, "structure": {"cell": {"a": 2.71, "c": 12.291}, "sites": [["W", "2a", 0, 0, 0], ["Mo", "2a", 0, 0, 0.3181], ["Rh", "2a", 0, 0, 0.6582]], "relaxed_in": "r²SCAN", "before_relaxation": {"source": "a calculated one from the Alexandria database", "space_group": "Fmm2", "cell": {"a": 3.803, "b": 3.929, "c": 12.337}, "sites": [["W", "4a", 0, 0, 0], ["Mo", "4a", 0, 0, 0.3193], ["Rh", "4a", 0, 0, 0.6594]]}}, "notes_on_the_results": {"notes": ["DFT reaches this structure both by itself and after a learned potential has taken the relaxation's first steps. No distortion of lower symmetry was looked for, except any that an order of spins or orbitals brings, so the crystal may be unstable against one.", "The crystal's relaxation began in space group Fmm2 with 3 atoms in the primitive cell, and ended within 0.03 Å of the higher symmetry of space group I4mm.", "No lower state came from starting with parallel or opposed spins."]}, "run_times": {"relaxation_and_ground_state": ["The learned potential PET-MAD, first guess at the structure, which DFT may not use (3 atoms): 15 s on 4 vCPUs (AMD EPYC).", "r²SCAN single point, 10 runs: from 3 s (3 atoms, 675 k-points, light settings) to 36 s (6 atoms, 400 k-points, spin-polarised, light settings) on 4 vCPUs, summing to 2.4 min.", "r²SCAN relaxation, 3 runs (3 atoms): from 16 s (400 k-points, 7 steps) to 50 s (768 k-points, 10 steps) on 4 vCPUs (Intel Xeon), summing to 92 s.", "r²SCAN relaxation (3 atoms, 4,608 k-points, 7 steps): 17 s on 16 vCPUs (Intel Xeon).", "r²SCAN single point with band energies (3 atoms, 1,125 k-points, bands at 387 k-points): 17 s on 4 vCPUs (Intel Xeon).", "r²SCAN single point with density of states (3 atoms, 3,087 k-points): 21 s on 4 vCPUs (Intel Xeon).", "r²SCAN+SOC single point with density of states (3 atoms, 3,087 k-points): 17 s on 16 vCPUs (Intel Xeon).", "Together these used 28 vCPU-minutes."]}}